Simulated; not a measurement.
{"property": "XPS core-level shifts at a defect", "host": "zircon, ZrSiO₄", "formula": "ZrSiO4", "space_group": "I4_1/amd", "defect": "Al on a site of Si next to P on a site of Si", "symbol": "Al_Si–P_Si(0)", "charge": 0, "series": ["Core-level shifts of Al in zircon, ZrSiO₄", "Core-level shifts of P in zircon, ZrSiO₄", "Core-level shifts of the host's atoms around a guest on a site of Si next to P on a site of Si in zircon, ZrSiO₄"], "method": "Every value is calculated by DFT, and not measured, in the plane-wave PAW program VASP 6.6.1. The cell has 180 sites, on a lattice from r²SCAN in our DFT code, with one mean-value k-point, a cutoff of 410 eV and the PAW files Al_GW, O, P_GW, Si_GW and Zr_sv. The start is the lowest state of this charge in an earlier search of many sites, shapes and spins, in r²SCAN and HSE06. Its relaxation is in the meta-GGA r²SCAN, as a closed shell. That state's bonds, charges and core levels are used to choose at most three atoms, within 5.5 Å of the defect. On that structure, r²SCAN, the screened hybrid HSE06 and the GGA PBEsol give each one's binding energy as the difference of two total energies (ΔSCF), without and with a whole core hole. Its electron leaves the cell, the valence electrons relax, and the atoms and the other core electrons are held. The hole has no spin, and there is no spin–orbit coupling. Such an energy holds a constant of the PAW file, so only its shift is given, from a reference in the same supercell. Our own code aligns each cell with the perfect one by its far atoms' core levels, and takes out the potential of a charged defect's images, as Kumagai and Oba's point charges (Phys. Rev. B 89, 195205) in the crystal's calculated static permittivity. Bader charges are from critic2, with the smooth valence density summed in the whole density's basins, so they can differ from all-electron ones. The warm-ups start from neutral atoms' density, which in a charged cell draws a harmless warning from VASP's mixer (BRMIX).", "definitions": "A positive shift is to a higher binding energy. It's that between two peaks of one sample, with one Fermi level, in the limit of few defects. A defect that moves the Fermi level also moves all the peaks together, which isn't counted. A charged defect's own potential is counted, with no screening by free carriers or by a nearby defect of the other sign. The initial-state part is from the Kohn–Sham core level in the ground state, and the screening part is the rest, which is negative where the electrons screen the hole better than at the reference. The final state is the one that an SCF with a closed shell reached, and there are no satellites, widths or intensities. Few atoms lie beside a dilute defect, so a shift doesn't show that its peak could be seen. A small v is a vacancy.", "lab_check": "This method missed its lab check, whose mark was a mean miss of 25%. On 36 shifts of a host's atom with one or two known bonds changed, r²SCAN's mean miss was 0.63 eV, or 56% of the measured shifts' mean size (59% in HSE06 and 52% in PBEsol). Of the 34 that were measured at 0.3 eV or more, it gave 33 the right sign and 1 almost no shift, but it gave the smaller shift of Si–H in silicon the wrong sign. All are lines of O, C, Si, Ge or As, so no metal's line was checked, and none was measured at a lone defect in a bulk crystal. They are of the same bond at a surface, at an interface or in a film, where its strain, screening and charge differ. Our shift was too large in 13 of the 14 where our defect was charged (mostly O–H), and too small in 15 of the 22 where it was neutral. On 6 shifts between two forms of a guest, mostly in heavily doped or implanted samples, r²SCAN's mean miss was 2.55 eV (89%), with every sign right. Most of that miss is from two shifts in SiO₂ between forms of opposite charge, which it made about 2.5 times too large.", "known_error": "In our tests in r²SCAN, a cell about twice as large moved 35 shifts at 16 charged defects by a mean 0.02 eV (1.5% of their mean size) and at most 0.08, and 12 shifts at 6 neutral ones by a mean 0.04 eV (6%) and at most 0.15, at a deep defect in silicon. A cutoff of 600 eV with harder PAW files for the light elements moved 20 shifts by a mean 0.01 eV (0.7%). Like atoms' core levels in the perfect cells differ by up to 0.04 eV, and mostly by under 0.01, so a shift of under 0.1 eV means little. Searching 61 defects again, with three times the random moves, found a lower state at 7 of their 183 stable charges (4%).", "notes": ["In our tests on a few gas molecules, the frozen core of this PAW file for Al put two Al 2p shifts a mean 0.15 eV (12%) off all-electron ΔSCF's in PySCF.", "In our tests on a few gas molecules, the frozen core of this PAW file for P made P 2p shifts about 8% larger than all-electron ΔSCF's in PySCF."], "lines": [{"line": "Al 2p", "atom": "Al1", "which": "the defect's own Al", "neighbours_in_r²SCAN": "4 O at 1.72 to 1.73 Å", "Bader_charge_in_r²SCAN_e": 2.46, "against": "the line of Al_Si(-1) in the same crystal", "shift_eV": {"r²SCAN": 0.26, "HSE06": 0.27, "PBEsol": 0.26}, "agreement_between_methods": "The three methods agree on the sign. They span 0.01 eV, or 4% of their mean size.", "parts_in_r²SCAN_eV": {"initial_state": 0.26, "screening": 0.0}, "alignment_and_images_included_in_r²SCAN_eV": 0.25, "reference_sites_in_r²SCAN": [{"neighbours": "4 O at 1.73 Å", "Bader_charge_e": 2.46}]}, {"line": "P 2p", "atom": "P2", "which": "the defect's own P", "neighbours_in_r²SCAN": "4 O at 1.54 Å", "Bader_charge_in_r²SCAN_e": 3.75, "against": "the line of P_Si(+1) in the same crystal", "shift_eV": {"r²SCAN": -0.27, "HSE06": -0.28, "PBEsol": -0.26}, "agreement_between_methods": "The three methods agree on the sign. They span 0.02 eV, or 7% of their mean size.", "parts_in_r²SCAN_eV": {"initial_state": -0.27, "screening": 0.0}, "alignment_and_images_included_in_r²SCAN_eV": -0.26, "reference_sites_in_r²SCAN": [{"neighbours": "4 O at 1.54 Å", "Bader_charge_e": 3.75}]}, {"line": "O 1s", "atom": "O6", "which": "the O whose bonds the defect changes most, or one of several such, which is on or near a site of its own, 1.5 Å from the nearest part of the defect", "neighbours_in_r²SCAN": "1 P at 1.54 Å and 2 Zr at 2.22 to 2.37 Å", "Bader_charge_in_r²SCAN_e": -1.49, "against": "the line of O in the perfect crystal", "shift_eV": {"r²SCAN": 1.11, "HSE06": 1.13, "PBEsol": 1.04}, "agreement_between_methods": "The three methods agree on the sign. They span 0.09 eV, or 8% of their mean size.", "parts_in_r²SCAN_eV": {"initial_state": 0.92, "screening": 0.19}, "alignment_and_images_included_in_r²SCAN_eV": -0.01, "reference_sites_in_r²SCAN": [{"neighbours": "1 Si at 1.62 Å and 2 Zr at 2.13 to 2.28 Å", "Bader_charge_e": -1.48}]}], "structure_in_r²SCAN": {"shape": "One Al lies on a 4-fold site of Si, with 4 O at 1.72 to 1.73 Å. One P lies on a 4-fold site of Si, with 4 O at 1.54 Å. Those two atoms are 3.63 Å apart.", "largest_force_eV_per_Å": 0.02, "triplet_above_the_closed_shell_at_this_structure_and_k_point_eV": 5.3, "nearest_and_most_shifted_atoms": {"columns": "atom, x, y and z (Å from the defect's middle), Bader charge (e), and initial-state shift (eV; Al 2p, O 1s, P 2p and Zr 3d) from its own site in the perfect crystal, or for one of the defect's own atoms from its reference", "rows": ["Al1 0.000 1.655 -0.750 +2.46 +0.26", "P2 0.000 -1.655 0.750 +3.75 -0.27", "O3 1.184 -1.647 -0.234 -1.49 +0.90", "O4 -1.183 -1.647 -0.235 -1.49 +0.90", "O5 0.000 -0.490 1.760 -1.49 +0.88", "O6 0.001 -2.843 1.736 -1.49 +0.92", "O7 0.002 2.915 -1.928 -1.42 -0.72", "O8 -1.259 1.661 0.433 -1.42 -0.70", "O9 1.259 1.659 0.433 -1.42 -0.69", "O10 -0.001 0.372 -1.908 -1.42 -0.65", "Zr11 0.000 1.707 2.217 +2.74 -0.10", "Zr12 0.000 1.666 -3.727 +2.75 -0.22", "Zr13 0.000 -1.648 3.785 +2.75 +0.20", "Zr14 -0.001 -1.618 -2.315 +2.74 -0.07", "O15 0.002 -3.725 -1.808 -1.49 -0.04", "O16 -2.074 -1.655 3.312 -1.49 +0.07"]}, "references": {"Al_Si(-1)": "One Al lies on a 4-fold site of Si, with 4 O at 1.73 Å.", "P_Si(+1)": "One P lies on a 4-fold site of Si, with 4 O at 1.54 Å."}, "primitive_cell_Å": ["3.3114 3.3114 2.9940", "-3.3114 -3.3114 2.9940", "3.3114 -3.3114 -2.9940"], "supercell_matrix": [[-3, -2, -2], [2, 0, -1], [0, -1, 2]], "nearest_image_Å": 13.8}, "run_times": ["r²SCAN relaxation in VASP, with core levels and a triplet's single point, 3 runs (180 atoms): 1,145 to 1,541 s each on 16 vCPUs (AMD EPYC).", "r²SCAN relaxation of the perfect cell in VASP, with core levels (180 atoms): 726 s on 16 vCPUs (AMD EPYC).", "r²SCAN single point in VASP, and its Bader charges in critic2, 4 runs (180 atoms): 317 to 728 s each on 16 vCPUs (AMD EPYC, Intel Xeon).", "r²SCAN single points without a core hole and with each, in VASP, from a semilocal warm-up, 4 runs (180 atoms): 569 to 1,766 s each on 16 vCPUs (AMD EPYC).", "HSE06 single point without a core hole, in VASP, from a semilocal warm-up, 4 runs (180 atoms): 1,585 to 2,353 s each on 16 vCPUs (AMD EPYC).", "HSE06 single point with a core hole, in VASP, from a semilocal warm-up, 6 runs (180 atoms): 1,492 to 2,167 s each on 16 vCPUs (AMD EPYC).", "PBEsol single points without a core hole and with each, in VASP, from a semilocal warm-up, 4 runs (180 atoms): 291 to 731 s each on 16 vCPUs (AMD EPYC, Intel Xeon).", "PBEsol single point without a core hole, in VASP, from a semilocal warm-up (180 atoms): 254 s on 16 vCPUs (AMD EPYC)."]}